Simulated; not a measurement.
{"formula": "VP5O15", "space_group": "P2_1/m", "property": "Bader charges", "method": {"name": "r²SCAN+rVV10, with Bader's analysis of the density", "program": "our DFT code", "known_error": "In our tests on over 100 crystals, our DFT code's and VASP's mean charges of an element differed by 0.01 e in the median, and by about 0.3 e at most, in perchlorates, where our DFT code's match a calculation with all the electrons."}, "notes": ["Sites are numbered by element in the order of the structure's list, and are given only where an element's atoms differ by 0.05 e or more.", "A Bader charge is not an oxidation state: in a salt it's usually smaller, and in an alloy it also counts how the atoms share the space.", "Our own script averages the atoms' charges, and gives any maximum of the density on a bond between two like atoms of a non-metal or metalloid to those atoms.", "Electrons between the atoms, as in an electride, count as an atom's unless the density has a maximum there.", "The remaining notes are on the crystal's structure and ground state.", "Without a U, r²SCAN+rVV10 can turn an insulating oxide or halide with moments into a metal.", "r²SCAN+rVV10 can give a metal moments that are too large, or that the real one lacks, and can choose the wrong order."], "caution": "The crystal's structure or ground state is in some doubt; see the notes after the results.", "structure": {"cell": {"a": 5.06, "b": 13.468, "c": 8.598, "beta": 102.86}, "sites": [["V", "2a", 0, 0, 0], ["P", "2e", -0.035, 0.25, 0.5163], ["P", "4f", 0.1606, 0.5739, 0.679], ["P", "4f", 0.5017, 0.6408, 0.9843], ["O", "2e", 0.1566, 0.25, 0.676], ["O", "2e", 0.5566, 0.25, 0.9654], ["O", "2e", 0.678, 0.25, 0.535], ["O", "4f", -0.0088, 0.5315, 0.7928], ["O", "4f", 0.027, 0.1607, 0.4082], ["O", "4f", 0.1986, 0.1229, 0.9783], ["O", "4f", 0.2815, 0.5064, 0.5841], ["O", "4f", 0.3379, 0.5722, 0.0638], ["O", "4f", 0.3912, 0.6399, 0.7987]], "relaxed_in": "r²SCAN+rVV10", "starting_structure": "a calculated one from the Materials Project"}, "values": {"mean_charges_e": {"V": 2.33, "P": 3.87, "O": -1.45}, "charges_of_unlike_sites_e": {"P1": 3.85, "P2": 3.84, "P3": 3.9, "O1": -1.18, "O2": -1.59, "O3": -1.22, "O4": -1.35, "O5": -1.58, "O6": -1.44, "O7": -1.45, "O8": -1.44, "O9": -1.59}, "mean_basin_volumes_Å3": {"V": 6.7, "P": 2.9, "O": 16.6}}, "ground_state": {"method": "r²SCAN+rVV10", "program": "our DFT code", "energy_above_hull_meV_per_atom": 106, "magnetic_order": "antiferromagnetic", "kind_of_order_is_decided_in_this_method": false}, "notes_on_the_results": {"notes": ["The basins leave out 5% of the cell, where the density is under 0.001 electrons per bohr³.", "The remaining notes are on the crystal's structure and ground state.", "The crystal's relaxation moved far from the starting structure.", "The magnetic order is undecided, since the lowest states are too close to rank with confidence.", "The ground state's Fermi level lies about 0.3 eV above a gap of about 0.4 eV, with 4 electrons between them for every 84 atoms, and less than 0.1 eV below a gap of about 0.8 eV, with 4 holes between them for every 84 atoms."]}, "run_times": {"this_property": ["Our DFT code, r²SCAN+rVV10 single point with Bader charges (84 atoms, 90 k-points, spin-polarised): 15 min on 16 vCPUs (Intel Xeon)."]}}